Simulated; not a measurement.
{"formula": "ScHfZnAl", "space_group": "P4mm", "property": "orbital make-up of the electronic states", "method": {"name": "r²SCAN, with Löwdin's projections of the states", "program": "our DFT code", "known_error": "In our tests on 61 crystals, our DFT code and VASP agreed within 0.05 eV on a centre and 1 point on a share nine times in ten, but another choice of orbitals often changes a share by 10 to 60% of itself, and typically moves a centre by 0.1 eV, or by 0.3 for an early metal's d and 0.7 for a metal's p."}, "notes": ["Our DFT code projects the states on free atoms' orbitals, made orthogonal by Löwdin's method, and our own script averages over energy, so counts and shares are approximate.", "A shell's centre is the mean energy of the middle 80% of its filled states, over all its element's atoms, and its marks are the means around their 10% and 90% points. Its count includes its share of the bonds, so a formally empty shell has one too.", "In our tests against measurement (in arXiv:1505.05245 and arXiv:2007.11150), r²SCAN put the d states of Zn and Cd 1.6 to 3.2 eV too high.", "Energies are from the Fermi level, and states are counted down to −17 eV. A shell may have gaps between its marks, so its centre is a mean and needn't be a level. Weight in a distant band can pull a mark far out, and the centre too.", "Densities of states are of both spins, and are converged to about 5%, except beside narrow peaks and in dips. Those at the Fermi level are averaged over about 0.1 eV, so beside a steep edge they take in its tail.", "The rest of the states lies in shells that aren't named, such as most elements' outer s, or in no orbital, as between the atoms. Most metals' empty p shells aren't projected on, so their neighbours' counts and shares take in part of that weight.", "The d shell of Sc is wide enough to take in part of the neighbours' states, so its weight in the filled states and at the Fermi level can be too high.", "These states are calculated without spin–orbit coupling, which would split Hf 5d."], "caution": "The crystal's structure or ground state is in some doubt; see the notes after the results.", "values": {"filled_shells": {"Sc 3d": {"electrons_per_atom": 2.1, "centre_eV": -1.88, "lower_mark_eV": -5.0, "upper_mark_eV": -0.4}, "Hf 5d": {"electrons_per_atom": 3.4, "centre_eV": -2.19, "lower_mark_eV": -5.4, "upper_mark_eV": -0.5}, "Zn 3d": {"electrons_per_atom": 9.9, "centre_eV": -7.57, "lower_mark_eV": -7.7, "upper_mark_eV": -7.4}, "Al 3p": {"electrons_per_atom": 2.5, "centre_eV": -2.92, "lower_mark_eV": -6.3, "upper_mark_eV": -1.1}}, "states_at_the_fermi_level_per_eV_per_atom": 0.35, "mean_states_per_eV_per_atom_in_ranges_from_the_fermi_level": {"−1.5 to 0 eV": 0.56, "−0.3 to 0 eV": 0.28, "0 to 0.3 eV": 0.53, "0 to 1.5 eV": 0.88}, "shares_at_the_fermi_level_percent": {"Sc 3d": 48, "Hf 5d": 33, "Al 3p": 5, "Zn 3d": 1, "the rest": 13}, "states_at_the_fermi_level_per_eV_per_atom_of_its_element": {"Sc 3d": 0.68, "Hf 5d": 0.46, "Zn 3d": 0.008, "Al 3p": 0.072}}, "structure": {"cell": {"a": 3.257, "c": 6.927}, "sites": [["Sc", "1a", 0, 0, 0], ["Hf", "1a", 0, 0, 0.4832], ["Zn", "1b", 0.5, 0.5, 0.24], ["Al", "1b", 0.5, 0.5, 0.7385]], "relaxed_in": "r²SCAN", "starting_structure": "a calculated one from the Alexandria database"}, "ground_state": {"method": "r²SCAN", "program": "our DFT code", "energy_above_hull_meV_per_atom": 74, "magnetic_order": "ferromagnetic", "kind_of_order_is_decided_in_this_method": false}, "notes_on_the_results": {"notes": ["Within 1.5 eV of the Fermi level the density of states, per eV and atom and averaged over about 0.1 eV, is highest (1.17) at +1.45 eV. Within 1.5 eV of the Fermi level it is lowest (0.26) at −0.10 eV.", "The remaining notes are on the crystal's structure and ground state.", "The magnetic order is undecided, since the lowest states are too close to rank with confidence. DFT often gives a metal weak moments that the real one lacks, so this one's may not be real."]}, "run_times": {"this_property": ["Our DFT code, r²SCAN single point with density of states (4 atoms, 605 k-points, 4,000-point k-mesh for the density of states, spin-polarised): 75 s on 4 vCPUs (AMD EPYC)."]}}